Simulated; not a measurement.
{"formula": "Cs2ZrF6", "space_group": "P-3m1", "property": "point defect", "of": {"defect": "interstitial Cs"}, "method": {"name": "r²SCAN supercell at one k-point, searched from several starting structures in PBEsol, corrected for its size, and set against HSE06's band edges", "program": "VASP 6.6.1, with our DFT code for the band edges and the permittivity, and pydefect 0.10.1 for the correction"}, "notes": ["Charges from +1 to −1 were calculated, in a supercell of 54 atoms whose images lie 10.0 Å apart. There, at one mean-value k-point, away from Γ, VASP relaxed seven defect structures with PBEsol, and then, with r²SCAN, the best at each charge that the defect held. A relaxation stops, often at its first step in the second functional, once it is predicted to gain under 4 meV more in the first or 8 meV in the second, and that gain is counted. One that runs out of steps may have up to 50 meV left. The size correction (after Kumagai and Oba) uses a static permittivity of 7.5 to 7.6 by axis.", "Only its likeliest places were calculated, so a lower one may have been missed. Only the nearest neighbours are listed, so longer bonds may be left out.", "The remaining notes are on the crystal's structure and ground state.", "The gap of a halide in r²SCAN is typically 25 to 35% too narrow, by our tests."], "caution": "Some of these results are doubtful; see the notes after them.", "values": {"stable_charges": null, "transition_levels": null, "formation_energy_with_fermi_level_at_valence_band_top_eV": null, "formation_energy_with_fermi_level_in_mid_gap_eV": null}, "structure": {"cell": {"a": 6.4, "c": 4.977}, "sites": [["Cs", "2d", "1/3", "2/3", 0.3023], ["Zr", "1a", 0, 0, 0], ["F", "6i", 0.1521, 0.8479, 0.7771]], "relaxed_in": "r²SCAN", "starting_structure": "a measured one from the Crystallography Open Database"}, "ground_state": {"method": "r²SCAN", "program": "our DFT code", "energy_above_hull_meV_per_atom": 0, "magnetic_order": "none"}, "notes_on_the_results": {"notes": ["The band edges are HSE06's, by our DFT code, 9.2 eV apart. Aligned by the mean electrostatic potential, HSE06's valence-band top lies 1.06 eV below r²SCAN's, and its conduction-band bottom 0.48 eV above r²SCAN's, whose gap is 7.68 eV with the supercell's settings. Unless it is said below, a deep level stays put while those edges move, so its depth changes by that edge's shift.", "The defect's levels aren't settled, since at a charge of 0 and −1 the whole cell rearranged. Started from the same rearrangement, the perfect supercell gains nothing that matters in PBEsol, so the rearrangement is the defect's own, and reaches too far for this cell.", "The study goes on without counting those runs of the defect, so none of the numbers below is settled. As the Fermi level rises through the gap, the defect's charge goes from +1 to 0. (+1/0) lies 7.23 eV above the valence-band top and 1.99 eV below the conduction-band bottom: its electron traps itself on a single Zr (one with 6 F neighbours). That comes from the closed shell's own orbital, counted from the band edge, which avoids the self-interaction that spreads such a carrier. This level moves with that edge, so HSE06's shift is no part of its depth.", "At a charge of +1, it has 6 F at 2.69 to 3.24 Å, and one F atom has moved 1.6 Å away from it. At a charge of 0 the defect has the trapped electron. 86% of its orbital is on one Zr. The Zr's 6 bonds to F, of 2.00 to 2.04 Å, lengthen by between 0.06 and 0.13 Å. Farther out, two Cs at 4.14 Å move most, by 0.44 to 0.54 Å.", "Formation energy, not settled: −0.18 eV with the Fermi level in mid-gap (−4.79 eV at the valence-band top and 2.44 eV at the conduction-band bottom), under the conditions of growth that favour the defect most, with a chemical potential, counted from the element at 0 K, of −0.26 eV for Cs, in equilibrium with elemental Zr and solid CsF from the Materials Project. Under the conditions that favour it least, it costs 4.97 eV more. Where the energy is below zero, the defect would form until it had moved the Fermi level.", "At a charge of 0 the defect can capture a hole from the valence-band top, which frees 7.23 eV. Its luminescence isn't settled, since its levels aren't, so these numbers are only for information. The atoms then move, by 11.9 amu^½ Å in mass-weighted distance, and give 1.44 eV to phonons, so the emission peaks at 5.78 eV. Of that relaxation, 0.51 eV is the correction for the cell's size, mostly for the ions' polarisation beyond it. The motion and its forces are only those within the cell. By the forces that set off that motion, the phonons' mean energy is 53 meV, and so the Huang–Rhys factor is 27. That makes the band 0.65 eV wide at half its height in the cold, and 0.74 eV at 300 K. The two states' parabolas cross 5.8 eV up, which is the classical barrier to capture without light. Any error in HSE06's gap passes into these energies.", "At a charge of 0 and −1 at least one starting structure didn't settle, or rearranged the whole cell, and is left out.", "These further numbers aren't settled. A state at a charge of 0 isn't counted, since the whole cell rearranged. If it is counted, then by r²SCAN's own states, at +1, 0 and −1, without the trapped one, (+1/0) lies 1.28 eV below the conduction-band bottom.", "The remaining notes are on the crystal's structure and ground state.", "Learned potentials relaxed some other structures of this formula and put them higher, and DFT didn't calculate them, so one may still be lower."], "on_the_method": {"known_error": "This sort of defect wasn't checked systematically, but donors' levels deeper than 0.1 eV were 0.4 eV from measured ones on average, and anion vacancies' 0.6 eV; formation energies were 0.5 eV off for Schottky and Frenkel pairs, nearly all in halides, and a like calculation of neutral oxygen vacancies was 0.8 eV off."}}, "run_times": {"this_property": ["Our DFT code, r²SCAN single point (9 atoms, 60 k-points): 10 s on 4 vCPUs (Intel Xeon).", "Our DFT code, HSE06 single point with band energies (9 atoms, 36 k-points, bands at 2 k-points): 24 s on 16 vCPUs (Intel Xeon).", "Our DFT code, r²SCAN single point with band energies (9 atoms, 150 k-points, bands at 4 k-points): 12 s on 4 vCPUs (Intel Xeon).", "Our DFT code, r²SCAN DFPT Γ-point phonons, permittivity and Born charges with their ground state (9 atoms, 60 k-points, further k-points of its own for the field's response): 15 s on 16 vCPUs (AMD EPYC).", "pydefect, finite-size charge corrections, 13 runs: 2 s each on 4 vCPUs (Intel Xeon), summing to 26 s.", "Its runs, timed or not, include those on the perfect crystal, and any on an element, but not those behind its hull of competing phases."]}}